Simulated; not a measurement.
{"formula": "TlInCl2", "space_group": "Amm2", "property": "band gap", "method": {"name": "HSE06, without phonons or spin–orbit coupling, but for the values that name the coupling", "program": "dft", "known_error": "In our tests on ten halides of Tl or Pb, HSE06 without spin–orbit coupling missed the measured gap by 0.3 eV on average, either way."}, "notes": ["HSE06's band edges were sought on its k-mesh, at points where the ground state's bands lie at or near their edges, and where its own levels pointed to a narrower gap. So a place that symmetry doesn't fix is usually taken from those bands, and is only rough.", "The change that spin–orbit coupling makes to the gap is from HSE06 made self-consistent with it.", "In our tests on five halides of Tl or Pb, HSE06's gap with the coupling was 0.4 to 1.0 eV narrower than the measured one.", "Coordinates of k are in the reciprocal axes of the conventional cell."], "structure": {"cell": {"a": 4.532, "b": 4.193, "c": 12.15}, "sites": [["Tl", "2a", 0, 0, 0], ["In", "2b", 0.5, 0, 0.2162], ["Cl", "2a", 0, 0, 0.7468], ["Cl", "2b", 0.5, 0, 0.4385]], "relaxed_in": "r²SCAN+rVV10", "starting_structure": "a calculated one from the Alexandria database"}, "values": {"band_gap_eV": 2.05, "gap_type": "indirect", "valence_top_at": "near k = (0, 0.52, 0.02)", "conduction_bottom_at": "near k = (0.37, 0, 1)", "least_direct_gap_eV": 2.17, "least_direct_gap_at": "near k = (0, 0.47, 0)", "band_gap_with_spin_orbit_eV": 1.78, "least_direct_gap_with_spin_orbit_eV": 1.93}, "ground_state": {"method": "r²SCAN+rVV10", "program": "dft", "energy_above_hull_meV_per_atom": 27, "band_gap_eV": 1.72, "band_gap_with_spin_orbit_eV": 1.47, "magnetic_order": "none"}, "run_times": {"this_property": ["HSE06 single point with band energies, 2 runs (4 atoms): 7 s (36 k-points, bands at 4 k-points) and 13 s (72 k-points, bands at 7 k-points) on 16 vCPUs (AMD EPYC).", "HSE06+SOC single point with band energies (4 atoms, 36 k-points, bands at 4 k-points): 31 s on 16 vCPUs (AMD EPYC).", "Together these used 14 vCPU-minutes."]}}